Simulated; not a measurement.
{"formula": "MgCo2F6", "space_group": "R3", "property": "electric field gradients and quadrupole couplings", "method": {"name": "r²SCAN+U (U = 2.3 eV on Co)", "program": "dft", "known_error": "In our tests on 74 crystals, none a known magnet or with a U, 83 quadrupole couplings lay typically 10% from the measured ones, but small ones can be far off, and in four salts with nearly degenerate d orbitals Fe's Mössbauer splittings were mostly 1.6 to 3 times too large."}, "notes": ["The gradients are for atoms at rest. Vzz is the tensor's principal value of largest size. A coupling is the size of eQVzz/h, for the isotope's tabulated quadrupole moment Q (Stone, IAEA, INDC(NDS)-0833, 2021). A site's number counts its element's sites in the structure's order.", "The gradients are those of the magnetic state, whose order, uneven filling of the orbitals or slight distortion can give a site a gradient or an asymmetry that the structure's symmetry forbids. Where it makes a site's atoms differ, the largest is given. An NQR line leaves out the hyperfine field of that order, which would split it.", "The remaining notes are on the crystal's structure and ground state.", "In our tests on five chlorides and bromides, the gap in r²SCAN with a U was up to 1.5 eV too narrow. We have tested no fluoride, whose gap may be several eV too narrow.", "r²SCAN+U can choose the wrong magnetic order, or give one to a crystal that really has none."], "caution": "The crystal's structure or ground state is in some doubt; see the notes after the results.", "values": {"sites": {"Mg": {"Vzz_1e21_V_per_m2": 0.38, "asymmetry": 0.0, "isotope": "25Mg", "quadrupole_coupling_size_MHz": 1.85, "highest_NQR_line_MHz": 0.555}, "Co1": {"Vzz_1e21_V_per_m2": 9.02, "asymmetry": 0.0, "Vzz_axis": "along c", "isotope": "59Co", "quadrupole_coupling_size_MHz": 91.6, "highest_NQR_line_MHz": 19.6}, "Co2": {"Vzz_1e21_V_per_m2": 8.91, "asymmetry": 0.0, "Vzz_axis": "along c", "isotope": "59Co", "quadrupole_coupling_size_MHz": 90.5, "highest_NQR_line_MHz": 19.4}, "F1": {"Vzz_1e21_V_per_m2": -7.08, "asymmetry": 0.68}, "F2": {"Vzz_1e21_V_per_m2": -6.59, "asymmetry": 0.43}}}, "structure": {"cell": {"a": 5.224, "c": 13.947}, "sites": [["Mg", "3a", 0, 0, 0], ["Co", "3a", 0, 0, 0.3029], ["Co", "3a", 0, 0, 0.5052], ["F", "9b", 0.0275, 0.3444, 0.5808], ["F", "9b", 0.0648, 0.7131, 0.0706]], "relaxed_in": "r²SCAN+U (U = 2.3 eV on Co)", "starting_structure": "a calculated one from the Alexandria database"}, "ground_state": {"method": "r²SCAN+U", "program": "dft", "energy_above_hull_meV_per_atom": 90, "magnetic_order": "antiferromagnetic"}, "notes_on_the_results": {"notes": ["By Löwdin's projections, Co1's d orbitals hold 7.20 electrons, and dxy + dx²−y² − (dxz + dyz)/2 − dz² is +0.26, with z along the axis of Vzz; Co2's d orbitals hold 7.18 electrons, and dxy + dx²−y² − (dxz + dyz)/2 − dz² is +0.35, with z along the axis of Vzz. These counts move charge from anions to cations, so they compare only between sites with like neighbours, and to about 0.03 electron. A positive imbalance makes Vzz more positive, but uneven p orbitals, which aren't counted, often outweigh it.", "The remaining notes are on the crystal's structure and ground state.", "The electrons with a U may settle in several states, and this is the lowest that a search found in this cell."]}, "run_times": {"this_property": ["r²SCAN+U single point with electric field gradients (18 atoms, 196 k-points, spin-polarised): 23 s on 16 vCPUs (AMD EPYC).", "r²SCAN+U single point (18 atoms, 196 k-points, spin-polarised): 27 s on 16 vCPUs (AMD EPYC).", "Together these used 13 vCPU-minutes."]}}